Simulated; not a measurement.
{"formula": "C18H18N4O6", "space_group": "P1", "property": "Bader charges", "method": {"name": "r²SCAN+rVV10, with Bader's analysis of the density", "program": "our DFT code", "known_error": "In our tests on over 100 crystals, our DFT code's and VASP's mean charges of an element differed by 0.01 e in the median, and by about 0.3 e at most, in perchlorates, where our DFT code's match a calculation with all the electrons."}, "notes": ["Sites are numbered by element in the order of the structure's list, and are given only where an element's atoms differ by 0.05 e or more.", "A Bader charge is not an oxidation state: in a salt it's usually smaller, and in an alloy it also counts how the atoms share the space.", "Our own script averages the atoms' charges, and gives any maximum of the density on a bond between two like atoms of a non-metal or metalloid to those atoms."], "caution": "The crystal's structure or ground state is in some doubt; see the notes after the results.", "structure": {"cell": {"a": 4.641, "b": 5.562, "c": 16.403, "alpha": 89.93, "beta": 91.28, "gamma": 98.35}, "sites": [["C", "1a", 0, 0, 0], ["C", "1a", 0.0161, 0.9267, 0.6021], ["C", "1a", 0.0297, 0.8234, 0.303], ["C", "1a", 0.0783, 0.7577, 0.0324], ["C", "1a", 0.1709, 0.5191, 0.4282], ["C", "1a", 0.1843, 0.962, 0.7652], ["C", "1a", 0.2054, 0.7776, 0.6332], ["C", "1a", 0.198, 0.6193, 0.9632], ["C", "1a", 0.2541, 0.9025, 0.3587], ["C", "1a", 0.2901, 0.7963, 0.7151], ["C", "1a", 0.3265, 0.7515, 0.4211], ["C", "1a", 0.3422, 0.613, 0.1459], ["C", "1a", 0.6299, 0.4917, 0.2527], ["C", "1a", 0.8743, 0.5909, 0.3098], ["C", "1a", 0.8947, 0.2829, 0.7953], ["C", "1a", 0.9099, 0.0918, 0.653], ["C", "1a", 0.9458, 0.4405, 0.373], ["C", "1a", 0.9908, 0.1153, 0.7362], ["H", "1a", 0.2026, 0.1207, 0.9867], ["H", "1a", 0.2284, 0.3973, 0.4755], ["H", "1a", 0.2484, 0.9751, 0.8291], ["H", "1a", 0.2888, 0.648, 0.5943], ["H", "1a", 0.373, 0.0839, 0.3531], ["H", "1a", 0.4374, 0.6798, 0.7401], ["H", "1a", 0.4639, 0.9336, 0.0903], ["H", "1a", 0.4291, 0.4415, 0.2861], ["H", "1a", 0.5048, 0.8142, 0.4632], ["H", "1a", 0.6796, 0.3297, 0.2212], ["H", "1a", 0.6695, 0.317, 0.7956], ["H", "1a", 0.779, 0.5201, 0.9162], ["H", "1a", 0.8266, 0.2587, 0.3789], ["H", "1a", 0.8747, 0.964, 0.9431], ["H", "1a", 0.8798, 0.6505, 0.0545], ["H", "1a", 0.9571, 0.2204, 0.0906], ["H", "1a", 0.9517, 0.9188, 0.5382], ["H", "1a", 0.9779, 0.9421, 0.254], ["O", "1a", 0.1911, 0.4127, 0.1483], ["O", "1a", 0.4597, 0.6119, 0.9579], ["O", "1a", 0.5814, 0.6724, 0.1933], ["O", "1a", 0.611, 0.388, 0.6593], ["O", "1a", 0.6656, 0.228, 0.5418], ["O", "1a", 0.8281, 0.1116, 0.0541], ["N", "1a", 0.0874, 0.3758, 0.8481], ["N", "1a", 0.2905, 0.8003, 0.0981], ["N", "1a", 0.7162, 0.2458, 0.6154], ["N", "1a", 0.9967, 0.512, 0.9081]], "relaxed_in": "r²SCAN+rVV10", "starting_structure": "a measured one from the Crystallography Open Database"}, "values": {"mean_charges_e": {"C": 0.32, "H": 0.15, "O": -0.98, "N": -0.65}, "charges_of_unlike_sites_e": {"C1": 0.56, "C2": 0.01, "C3": -0.03, "C4": 0.4, "C5": -0.05, "C6": -0.02, "C7": 0.0, "C8": 1.5, "C9": -0.04, "C10": -0.02, "C11": -0.05, "C12": 2.15, "C13": 0.46, "C14": -0.02, "C15": 0.68, "C16": 0.24, "C17": -0.04, "C18": 0.02, "H1": 0.03, "H2": 0.06, "H3": 0.07, "H4": 0.1, "H5": 0.04, "H6": 0.09, "H7": 0.5, "H8": 0.07, "H9": 0.05, "H10": 0.06, "H11": 0.11, "H12": 0.52, "H13": 0.05, "H14": 0.03, "H15": 0.1, "H16": 0.64, "H17": 0.12, "H18": 0.07, "O1": -1.28, "O2": -1.25, "O3": -1.16, "O4": -0.51, "O5": -0.48, "O6": -1.2, "N1": -0.77, "N2": -1.27, "N3": 0.35, "N4": -0.89}, "mean_basin_volumes_Å3": {"C": 9.3, "H": 5.7, "O": 16.4, "N": 11.5}}, "ground_state": {"method": "r²SCAN+rVV10", "program": "our DFT code", "energy_above_hull_meV_per_atom": 301, "magnetic_order": "none"}, "notes_on_the_results": {"notes": ["The remaining notes are on the crystal's structure and ground state.", "In our tests on crystals of molecules, so narrow a gap in r²SCAN+rVV10 was typically 25 to 40% narrower than HSE06's, which may itself be too narrow."]}, "run_times": {"this_property": ["Our DFT code, r²SCAN+rVV10 single point with Bader charges (46 atoms, 96 k-points): 37 s on 16 vCPUs (AMD EPYC)."]}}